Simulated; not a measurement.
{"formula": "La2YScSe6", "space_group": "P2_1/c", "property": "electronic permittivity and Born charges", "method": {"name": "HSE06 perturbation theory, with the ions held, on the structure from r²SCAN+rVV10", "program": "dft", "known_error": "In our tests of HSE06 on 19 crystals without moments, the electronic permittivity was typically 2% from the measured one, and at worst 35% too low."}, "notes": ["The indices and the reflectance, at normal incidence, hold well below the gap and above the vibrations, and the polarisability is by Clausius and Mossotti's relation. A single permittivity is a mean over directions, and the single index and the reflectance follow from the mean electronic permittivity. The principal indices are listed lowest first, and the birefringence is their spread.", "Tensors have x along a and y in the plane of a and b, and a Born tensor is that of the atom at its site's listed position, with a row for each direction of the field. An element's sites are numbered in the structure's order.", "The structure's stability wasn't tested in HSE06.", "The remaining notes are on the crystal's structure and ground state.", "The gap in r²SCAN+rVV10 is typically 20 to 30% too narrow, by our tests."], "caution": "Some of these results are doubtful; see the notes after them.", "structure": {"cell": {"a": 6.877, "b": 7.649, "c": 12.235, "beta": 123.53}, "sites": [["La", "4e", 0.2924, 0.1023, 0.752], ["Y", "2a", 0, 0, 0], ["Sc", "2d", 0.5, 0, 0.5], ["Se", "4e", 0.1214, 0.041, 0.2575], ["Se", "4e", 0.2432, 0.6792, 0.0643], ["Se", "4e", 0.3993, 0.1901, 0.0654]], "relaxed_in": "r²SCAN+rVV10", "starting_structure": "a calculated one from the Alexandria database"}, "values": {"electronic_permittivity": 7.26, "refractive_index": 2.69, "principal_refractive_indices": [2.663, 2.678, 2.742], "birefringence": 0.079, "reflectance_below_the_gap": 0.21, "electronic_polarisability_Å3_per_formula_unit": 43.3, "electronic_permittivity_tensor": [[7.09, 0, -0.01], [0, 7.52, 0], [-0.01, 0, 7.17]], "born_charges_e": [{"site": "La", "mean": 4.17, "tensor": [[4.16, -0.19, -0.04], [0, 4.52, 0.1], [-0.01, 0.12, 3.83]]}, {"site": "Y", "mean": 4.02, "tensor": [[3.76, -0.53, 0.35], [0.03, 4.34, 0.15], [-0.14, 0.01, 3.97]]}, {"site": "Sc", "mean": 4.05, "tensor": [[3.77, -0.46, -0.19], [-0.01, 4.39, -0.17], [0.13, 0, 3.99]]}, {"site": "Se1", "mean": -2.76, "tensor": [[-2.69, -0.61, -0.13], [-0.81, -2.26, 0.03], [-0.11, 0.01, -3.35]]}, {"site": "Se2", "mean": -2.72, "tensor": [[-2.69, 0.47, -0.19], [0.54, -3.26, 0.2], [-0.14, 0.22, -2.21]]}, {"site": "Se3", "mean": -2.72, "tensor": [[-2.55, -0.45, 0.27], [-0.52, -3.37, 0.24], [0.26, 0.27, -2.25]]}]}, "ground_state": {"method": "r²SCAN+rVV10", "program": "dft", "energy_above_hull_meV_per_atom": 15, "magnetic_order": "none"}, "notes_on_the_results": {"notes": ["Those differ slightly, which adds to the error of any difference between the runs, and can by itself fail a check.", "The field's first k-mesh was too coarse, so HSE06's response is from a finer one."]}, "run_times": {"this_property": ["HSE06 single point (20 atoms, 8 k-points): 41 s on 16 vCPUs (Intel Xeon).", "HSE06 DFPT permittivity and Born charges with their ground state (20 atoms, 8 k-points): 20 min on 32 vCPUs (Intel Xeon).", "r²SCAN DFPT permittivity and Born charges with their ground state (20 atoms, 8 k-points): 2.7 min on 16 vCPUs (Intel Xeon).", "r²SCAN DFPT permittivity and Born charges with their ground state (20 atoms, 36 k-points, further k-points of its own for the field's response): 2.9 min on 16 vCPUs (Intel Xeon).", "HSE06 DFPT permittivity and Born charges with their ground state (20 atoms, 36 k-points, further k-points of its own for the field's response): 6.3 min on 32 vCPUs (Intel Xeon).", "Together these used 15 vCPU-hours."]}}